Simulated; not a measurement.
{"formula": "C8H10Br2N6Zn", "space_group": "P-1", "property": "electric field gradients and quadrupole couplings", "method": {"name": "r²SCAN+rVV10", "program": "dft", "known_error": "In our tests on 74 crystals, 83 quadrupole couplings of various elements lay typically 10% from the measured ones, and within 25% four times in five, though small ones can be far off."}, "notes": ["The gradients are for atoms at rest. Vzz is the tensor's principal value of largest size. A coupling is the size of eQVzz/h, for the isotope's tabulated quadrupole moment Q (Stone, IAEA, INDC(NDS)-0833, 2021). A site's number counts its element's sites in the structure's order.", "Our tests had no ²H, and no ¹⁴N in a molecule. Where water or a CH₃, NH₃ or NH₄ group turns, a measured coupling is an average, and can be far smaller.", "The remaining notes are on the crystal's structure and ground state.", "In a crystal of molecules, the gap in r²SCAN+rVV10 was typically 35 to 45% narrower than by G₀W₀ in our tests."], "caution": "Some of these results are doubtful; see the notes after them.", "values": {"sites": {"Zn": {"Vzz_1e21_V_per_m2": -1.53, "asymmetry": 0.76, "isotope": "67Zn", "quadrupole_coupling_size_MHz": 4.51, "highest_NQR_line_MHz": 1.24}, "C1": {"Vzz_1e21_V_per_m2": 2.36, "asymmetry": 0.37}, "C2": {"Vzz_1e21_V_per_m2": 4.25, "asymmetry": 0.51}, "C3": {"Vzz_1e21_V_per_m2": 3.92, "asymmetry": 0.74}, "C4": {"Vzz_1e21_V_per_m2": 4.06, "asymmetry": 0.78}, "C5": {"Vzz_1e21_V_per_m2": 1.89, "asymmetry": 0.08}, "C6": {"Vzz_1e21_V_per_m2": 4.24, "asymmetry": 0.46}, "C7": {"Vzz_1e21_V_per_m2": 2.36, "asymmetry": 0.4}, "C8": {"Vzz_1e21_V_per_m2": 1.94, "asymmetry": 0.04}, "N1": {"Vzz_1e21_V_per_m2": -4.34, "asymmetry": 0.88, "isotope": "14N", "quadrupole_coupling_size_MHz": 2.14, "highest_NQR_line_MHz": 2.08}, "N2": {"Vzz_1e21_V_per_m2": -7.29, "asymmetry": 0.41, "isotope": "14N", "quadrupole_coupling_size_MHz": 3.6, "highest_NQR_line_MHz": 3.07}, "N3": {"Vzz_1e21_V_per_m2": -7.67, "asymmetry": 0.19, "isotope": "14N", "quadrupole_coupling_size_MHz": 3.79, "highest_NQR_line_MHz": 3.02}, "N4": {"Vzz_1e21_V_per_m2": -4.25, "asymmetry": 0.9, "isotope": "14N", "quadrupole_coupling_size_MHz": 2.1, "highest_NQR_line_MHz": 2.05}, "N5": {"Vzz_1e21_V_per_m2": -7.71, "asymmetry": 0.17, "isotope": "14N", "quadrupole_coupling_size_MHz": 3.81, "highest_NQR_line_MHz": 3.02}, "N6": {"Vzz_1e21_V_per_m2": -7.04, "asymmetry": 0.42, "isotope": "14N", "quadrupole_coupling_size_MHz": 3.48, "highest_NQR_line_MHz": 2.97}, "H1": {"Vzz_1e21_V_per_m2": 2.77, "asymmetry": 0.22, "isotope": "2H", "quadrupole_coupling_size_MHz": 0.191, "highest_NQR_line_MHz": 0.154}, "H2": {"Vzz_1e21_V_per_m2": 2.63, "asymmetry": 0.06, "isotope": "2H", "quadrupole_coupling_size_MHz": 0.182, "highest_NQR_line_MHz": 0.139}, "H3": {"Vzz_1e21_V_per_m2": 3.75, "asymmetry": 0.17, "isotope": "2H", "quadrupole_coupling_size_MHz": 0.259, "highest_NQR_line_MHz": 0.206}, "H4": {"Vzz_1e21_V_per_m2": 2.67, "asymmetry": 0.06, "isotope": "2H", "quadrupole_coupling_size_MHz": 0.184, "highest_NQR_line_MHz": 0.141}, "H5": {"Vzz_1e21_V_per_m2": 2.75, "asymmetry": 0.07, "isotope": "2H", "quadrupole_coupling_size_MHz": 0.19, "highest_NQR_line_MHz": 0.146}, "H6": {"Vzz_1e21_V_per_m2": 2.93, "asymmetry": 0.07, "isotope": "2H", "quadrupole_coupling_size_MHz": 0.203, "highest_NQR_line_MHz": 0.156}, "H7": {"Vzz_1e21_V_per_m2": 2.7, "asymmetry": 0.03, "isotope": "2H", "quadrupole_coupling_size_MHz": 0.187, "highest_NQR_line_MHz": 0.141}, "H8": {"Vzz_1e21_V_per_m2": 2.91, "asymmetry": 0.06, "isotope": "2H", "quadrupole_coupling_size_MHz": 0.201, "highest_NQR_line_MHz": 0.154}, "H9": {"Vzz_1e21_V_per_m2": 2.84, "asymmetry": 0.21, "isotope": "2H", "quadrupole_coupling_size_MHz": 0.196, "highest_NQR_line_MHz": 0.158}, "H10": {"Vzz_1e21_V_per_m2": 3.42, "asymmetry": 0.18, "isotope": "2H", "quadrupole_coupling_size_MHz": 0.236, "highest_NQR_line_MHz": 0.188}, "Br1": {"Vzz_1e21_V_per_m2": 24.0, "asymmetry": 0.09, "Vzz_axis": "towards a neighbouring Zn", "isotope": "79Br", "quadrupole_coupling_size_MHz": 179, "highest_NQR_line_MHz": 89.5}, "Br2": {"Vzz_1e21_V_per_m2": 23.6, "asymmetry": 0.2, "Vzz_axis": "towards a neighbouring Zn", "isotope": "79Br", "quadrupole_coupling_size_MHz": 176, "highest_NQR_line_MHz": 88.6}}}, "structure": {"cell": {"a": 6.566, "b": 7.246, "c": 15.152, "alpha": 79.89, "beta": 83.37, "gamma": 62.41}, "sites": [["Zn", "2i", 0.2322, 0.4236, 0.2552], ["C", "2i", 0.0049, 0.7325, 0.5901], ["C", "2i", 0.0347, 0.7479, 0.9814], ["C", "2i", 0.0968, 0.5844, 0.8532], ["C", "2i", 0.1634, 0.3709, 0.6256], ["C", "2i", 0.1899, 0.6177, 0.922], ["C", "2i", 0.2663, 0.5283, 0.4909], ["C", "2i", 0.2709, 0.2023, 0.0957], ["C", "2i", 0.2994, 0.3448, 0.5481], ["N", "2i", 0.0125, 0.5615, 0.6467], ["N", "2i", 0.1326, 0.0756, 0.3895], ["N", "2i", 0.1263, 0.7184, 0.5113], ["N", "2i", 0.131, 0.329, 0.1566], ["N", "2i", 0.1913, 0.1631, 0.0266], ["N", "2i", 0.4979, 0.1152, 0.103], ["H", "2i", 0.1252, -0.0503, 0.4305], ["H", "2i", 0.0938, 0.7814, 0.0381], ["H", "2i", 0.2072, 0.0545, 0.3277], ["H", "2i", 0.1669, 0.2373, 0.6721], ["H", "2i", 0.2057, 0.4853, 0.8037], ["H", "2i", 0.374, 0.5455, 0.9286], ["H", "2i", 0.3567, 0.5213, 0.4258], ["H", "2i", 0.4182, 0.1904, 0.5314], ["H", "2i", 0.3964, 0.9848, 0.9412], ["H", "2i", 0.4357, 0.8763, 0.8415], ["Br", "2i", 0.2088, 0.7627, 0.2093], ["Br", "2i", 0.4007, 0.8117, 0.6892]], "relaxed_in": "r²SCAN+rVV10", "starting_structure": "a measured one from the Crystallography Open Database"}, "ground_state": {"method": "r²SCAN+rVV10", "program": "dft", "energy_above_hull_meV_per_atom": 152, "magnetic_order": "none"}, "notes_on_the_results": {"notes": ["By Löwdin's projections, Br1's p orbital along the axis of Vzz holds 1.78 electrons, and the two across it 1.96 each on average; Br2's p orbital along the axis of Vzz holds 1.77 electrons, and the two across it 1.94 each on average. These counts move charge from anions to cations, so they compare only between sites with like neighbours, and to about 0.03 electron. In our tests an imbalance of under 0.2 electron followed the gradient poorly.", "Where the asymmetry is near 1, Vzz's sign and axis say little.", "The remaining notes are on the crystal's structure and ground state.", "Its volume ends 6% smaller than in the measured structure from which it began. The calculation leaves out thermal and zero-point expansion."]}, "run_times": {"this_property": ["r²SCAN+rVV10 single point with electric field gradients (54 atoms, 72 k-points): 33 s on 16 vCPUs (Intel Xeon).", "r²SCAN+rVV10 single point (54 atoms, 72 k-points): 44 s on 16 vCPUs (Intel Xeon).", "Together these used 21 vCPU-minutes."]}}